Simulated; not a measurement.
{"formula": "MnAuAl2", "space_group": "P4/mmm", "property": "altermagnetism and spin splitting", "method": {"name": "r²SCAN", "program": "dft", "known_error": "Its classing of a given order agreed with a second analysis for all 137 antiferromagnets in our tests, so it is as sure as the calculated order and structure."}, "notes": ["These values belong to the calculated collinear order, which may well not be the real one, and another order would have others.", "The values leave out spin–orbit coupling.", "The remaining notes are on the crystal's structure and ground state.", "r²SCAN can give a metal moments that are too large, or that the real one lacks, and can choose the wrong order."], "caution": "The crystal's structure or ground state is in some doubt; see the notes after the results.", "values": {"is_altermagnet": false, "largest_spin_moment_within_a_sphere_μB": 3.09}, "structure": {"cell": {"a": 2.869, "c": 7.25}, "sites": [["Mn", "1a", 0, 0, 0], ["Au", "1b", 0, 0, 0.5], ["Al", "2h", 0.5, 0.5, 0.2344]], "relaxed_in": "r²SCAN", "starting_structure": "a calculated one from the Alexandria database"}, "ground_state": {"method": "r²SCAN", "program": "dft", "energy_above_hull_meV_per_atom": 118, "magnetic_order": "antiferromagnetic"}, "notes_on_the_results": {"notes": ["In the calculated order, spins are parallel out to 6.42 Å, and opposed in all of the Mn–Mn pairs at 7.25 Å and in all at 7.80 Å. The real crystal's pattern can be another.", "It isn't an altermagnet, since a translation takes one spin's atoms to the other's, which makes the two spins' bands the same at every k-point. None of the orders that were searched is one.", "The remaining notes are on the crystal's structure and ground state.", "The crystal's relaxation moved far from the starting structure."]}}